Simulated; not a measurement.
{"material": "BaZr₀.₅Sn₀.₅O₃/LaYO₃ on LaInO₃(001)", "family": "junctions of perovskite oxides", "design": {"substrate": "LaInO3", "face": "001", "first": "BaZr0.5Sn0.5O3", "second": "LaYO3"}, "junction": "BaZr₀.₅Sn₀.₅O₃/LaYO₃ on LaInO₃(001)", "structure": "perovskite", "substrate": "LaInO₃", "face": "(001)", "method": {"program": "dft", "version": "0.2.0 for most permittivities and relaxations of superlattices", "settings": "PAW at 520 eV. Each layer is relaxed in r²SCAN as a strained bulk crystal. Its band edges are those of a dielectric-dependent hybrid, which is PBE0 with its share of exact exchange set once to the inverse of the layer's electronic permittivity in r²SCAN. r²SCAN adds the shifts from a finer k-mesh and from spin–orbit coupling. The potentials at the atoms of an r²SCAN superlattice line up the two layers, whose middles are held while the interfaces relax, and the barriers are the mean of its two interfaces'."}, "check_against_measurements": {"summary": "The barrier for holes was compared with five measured junctions (Schafranek et al., 2011; Treske et al., 2015; Baniecki et al., 2017; Kim et al., 2019; Hoffmann et al., 2026), which are too few for a verdict. Two of the five are photoemission values that their authors think 0.3 and 0.4 eV too small, and two more junctions were left out since laboratories disagree. Its mean error was 0.58 eV in a value, more than the measured values' mean size of 0.34 eV, and 0.43 eV in a change between two junctions, which beats predicting no change (0.73 eV) only through one of the five. Two barriers calculated as 1.1 eV were measured as 0.16 and 0.30 eV, and one calculated as −0.54 eV as 0.15 eV. HSE06, which hadn't been chosen beforehand, did better on the same five, with 0.37 eV in a value and 0.16 eV in a change. The barrier for electrons did worse than predicting no change, with a mean error of 1.2 eV on six junctions, whose values were derived from valence offsets and gaps, or from tunnelling fits that their authors call underestimates (Kim et al., 2017 and 2019; Cho et al., 2021). Alloys and the gaps are unchecked.", "properties": {"barrier for holes": {"bar": "missed, with too few cases, an error in a change of 0.43 eV, against a bar of 0.35 and 0.73 for predicting no change, and an error in a value of 0.58 eV, against a bar of 0.17", "least_change_taken_as_resolved": "0.75 eV"}}, "failed": {"barrier for electrons": "an error in a change of 0.83 eV, against a bar of 0.13 and 0.27 for predicting no change"}}, "warnings": "An alloy is one small ordered cell, the interfaces are undoped, and the atoms don't vibrate. Whether a layer could be grown, or would relax its strain, separate or take another structure, is untested. Each bulk layer keeps a centre of inversion, so a ferroelectric is calculated unpolarised. The superlattice's free planes can polarise. In five junctions with a titanate, barring their moves in the plane changed the r²SCAN line-up by up to 0.05 eV. Relaxed in the DFT code's r²SCAN, eleven alloys' lattice constants lay from 0.1% below to 0.8% above the interpolated ones, so an alloy's strains can be out by that much. Two B cations in equal amounts are in rock-salt order, whose gap may be far from a random alloy's. The layers share an AO plane at one interface and a BO₂ plane at the other, and the barriers are the mean of the two. Those planes leave no charge even where the cations' valences differ, so any electron gas is left out.", "definitions": "The barrier for electrons is the second layer's conduction edge less the first's, and that for holes is the first's valence edge less the second's. Of the four methods, the last is the result, and the only one that the check against measurements speaks of. The substrate only sets the lattice in the plane. Strain is positive under tension, against a lattice that in an alloy is interpolated linearly between calculated ones.", "barriers_from_the_first_layer_into_the_second_eV": {"r²SCAN": {"electrons": 0.684, "holes": -0.571}, "HSE06": {"electrons": 0.872, "holes": -0.612}, "dielectric-dependent hybrid": {"electrons": 0.86, "holes": -0.602}, "that hybrid with spin–orbit coupling": {"electrons": 0.861, "holes": -0.607}}, "calculated_alignment": "staggered (type II)", "layers": [{"material": "BaZr₀.₅Sn₀.₅O₃", "is_an_ordered_model_of_an_alloy": true, "strains_along_the_cell_vectors_in_the_plane_percent": [-0.95, -0.95], "principal_strains_in_the_plane_percent": [-0.95, -0.95], "strain_along_the_growth_percent": 0.5, "mean_bonds_A": {"Zr–O": 2.087, "Sn–O": 2.062}, "mean_B_O_B_angles_degrees": {"in the plane": 179.9, "across the plane": 179.9}, "electronic_permittivity_r2scan": 4.27, "share_of_exact_exchange": 0.234, "orbitals_of_the_edges_r2scan": {"valence": {"O 2p": 1.0}, "conduction": {"O 2s": 0.174, "O 2p": 0.116, "Zr 5s": 0.008, "Zr 4d": 0.288, "Sn 5s": 0.407, "Ba 5p": 0.006}}, "gap_eV": {"r²SCAN": 4.928, "HSE06": 5.999, "dielectric-dependent hybrid": 6.594, "that hybrid with spin–orbit coupling": 6.595}, "structure_before_relaxing_A": {"symbols": ["O", "O", "O", "O", "O", "O", "O", "O", "O", "O", "O", "O", "Zr", "Sn", "Sn", "Zr", "Ba", "Ba", "Ba", "Ba"], "cell": [[5.839, 0.0, 0.0], [0.0, 5.839, 0.0], [0.0, 0.0, 8.383877]], "positions": [[1.313775, 1.605725, -0.209617], [4.233275, 1.313775, 0.209617], [1.605725, 4.525225, -0.209617], [4.525225, 4.233275, 0.209617], [0.291922, 0.0, 2.095969], [2.627578, 2.9195, 2.095969], [1.313775, 1.605725, 4.401555], [4.233275, 1.313775, 3.982322], [1.605725, 4.525225, 4.401555], [4.525225, 4.233275, 3.982322], [-0.291922, 0.0, 6.287908], [3.211422, 2.9195, 6.287908], [0.0, 0.0, 0.0], [2.9195, 2.9195, 0.0], [0.0, 0.0, 4.191939], [2.9195, 2.9195, 4.191939], [2.9195, 0.0, 2.095969], [0.0, 2.9195, 2.095969], [2.9195, 0.0, 6.287908], [0.0, 2.9195, 6.287908]]}, "structure_after_relaxing_A": {"symbols": ["O", "O", "O", "O", "O", "O", "O", "O", "O", "O", "O", "O", "Zr", "Sn", "Sn", "Zr", "Ba", "Ba", "Ba", "Ba"], "cell": [[5.839, 0.0, 0.0], [0.0, 5.839, 0.0], [-0.000142, 0.0, 8.377991]], "positions": [[1.468896, 1.468956, 8.377075], [4.370051, 1.469044, 0.000917], [1.468807, 4.369956, 8.377075], [4.369962, 4.370044, 0.000916], [0.001109, 7.2e-05, 2.104693], [2.91832, 2.919572, 2.084303], [1.45048, 1.450456, 4.189912], [4.388467, 1.450544, 4.188079], [1.450391, 4.388456, 4.189912], [4.388378, 4.388544, 4.188079], [5.837749, -7.2e-05, 6.273298], [2.920538, 2.919428, 6.293689], [0.0, -0.0, 0.0], [2.9195, 2.9195, 0.0], [-7.1e-05, -0.0, 4.188996], [2.919429, 2.9195, 4.188996], [2.919448, -4.6e-05, 2.094491], [-1.9e-05, 2.919454, 2.094505], [2.91941, 4.6e-05, 6.283501], [-0.000123, 2.919546, 6.283486]]}}, {"material": "LaYO₃", "is_an_ordered_model_of_an_alloy": false, "strains_along_the_cell_vectors_in_the_plane_percent": [-2.68, -2.68], "principal_strains_in_the_plane_percent": [-2.68, -2.68], "strain_along_the_growth_percent": 3.32, "mean_bonds_A": {"Y–O": 2.248}, "mean_B_O_B_angles_degrees": {"in the plane": 138.8, "across the plane": 140.1}, "electronic_permittivity_r2scan": 4.26, "share_of_exact_exchange": 0.235, "orbitals_of_the_edges_r2scan": {"valence": {"O 2p": 0.927, "Y 4p": 0.009, "La 5p": 0.026, "La 5d": 0.02, "La 4f": 0.008}, "conduction": {"O 2p": 0.021, "Y 4d": 0.374, "La 5d": 0.115, "La 4f": 0.489}}, "gap_eV": {"r²SCAN": 5.041, "HSE06": 6.259, "dielectric-dependent hybrid": 6.851, "that hybrid with spin–orbit coupling": 6.848}, "structure_before_relaxing_A": {"symbols": ["O", "O", "O", "O", "O", "O", "O", "O", "O", "O", "O", "O", "Y", "Y", "Y", "Y", "La", "La", "La", "La"], "cell": [[5.839, 0.0, 0.0], [0.0, 5.839, 0.0], [0.0, 0.0, 8.625627]], "positions": [[1.313775, 1.605725, -0.215622], [4.233275, 1.313775, 0.215622], [1.605725, 4.525225, -0.215622], [4.525225, 4.233275, 0.215622], [0.291975, 0.0, 2.156407], [2.627525, 2.9195, 2.156407], [1.313775, 1.605725, 4.528436], [4.233275, 1.313775, 4.097191], [1.605725, 4.525225, 4.528436], [4.525225, 4.233275, 4.097191], [-0.291975, 0.0, 6.469221], [3.211475, 2.9195, 6.469221], [0.0, 0.0, 0.0], [2.9195, 2.9195, 0.0], [0.0, 0.0, 4.312814], [2.9195, 2.9195, 4.312814], [2.9195, 0.0, 2.156407], [0.0, 2.9195, 2.156407], [2.9195, 0.0, 6.469221], [0.0, 2.9195, 6.469221]]}, "structure_after_relaxing_A": {"symbols": ["O", "O", "O", "O", "O", "O", "O", "O", "O", "O", "O", "O", "Y", "Y", "Y", "Y", "La", "La", "La", "La"], "cell": [[5.839, 0.0, 0.0], [0.0, 5.839, 0.0], [0.0, 0.0, 8.767887]], "positions": [[1.151859, 1.76835, 8.126848], [4.071359, 1.15115, 0.641039], [1.767641, 4.68785, 8.126848], [4.687141, 4.07065, 0.641039], [0.735337, 0.306422, 2.191972], [2.184163, 3.225922, 2.191972], [1.151859, 1.76835, 5.024983], [4.071359, 1.15115, 3.742904], [1.767641, 4.68785, 5.024983], [4.687141, 4.07065, 3.742904], [5.103663, -0.306422, 6.575915], [3.654837, 2.613078, 6.575915], [0.0, 0.0, 0.0], [2.9195, 2.9195, 0.0], [-0.0, 0.0, 4.383943], [2.9195, 2.9195, 4.383943], [3.029846, -0.267764, 2.191972], [-0.110346, 2.651736, 2.191972], [2.809154, 0.267764, 6.575915], [0.110346, 3.187264, 6.575915]]}}], "superlattice": {"thicknesses_A": {"BaZr₀.₅Sn₀.₅O₃": 23.0, "LaYO₃": 28.5}, "atoms_held": [1, 3, 6, 8, 11, 14, 17, 20, 23, 26, 29, 31, 34, 36, 39, 42, 45, 48, 51, 53, 56, 59, 63, 66, 70, 73, 76, 79, 82, 85, 89, 92, 95, 98, 102, 105, 108, 111, 115, 118], "structure_before_relaxing_A": {"symbols": ["O", "O", "O", "O", "O", "O", "O", "O", "O", "O", "O", "O", "O", "O", "O", "O", "O", "O", "O", "O", "O", "O", "O", "O", "O", "O", "O", "O", "O", "O", "O", "O", "O", "Zr", "Zr", "Zr", "Sn", "Sn", "Sn", "Sn", "Sn", "Zr", "Zr", "Zr", "Ba", "Ba", "Ba", "Ba", "Ba", "Ba", "Ba", "Ba", "Ba", "Ba", "Ba", "O", "O", "O", "O", "O", "O", "O", "O", "O", "O", "O", "O", "O", "O", "O", "O", "O", "O", "O", "O", "O", "O", "O", "O", "O", "O", "O", "O", "O", "O", "O", "O", "O", "O", "O", "O", "O", "O", "O", "Y", "Y", "Y", "Y", "Y", "Y", "Y", "Y", "Y", "Y", "Y", "Y", "Y", "La", "La", "La", "La", "La", "La", "La", "La", "La", "La", "La", "La", "La"], "cell": [[5.839, 0.0, 0.0], [0.0, 5.839, 0.0], [-0.00039, 0.0, 51.535108]], "positions": [[1.468648, 1.468956, 51.534192], [1.468896, 1.468956, 8.377075], [1.468754, 1.468956, 16.755066], [4.369909, 1.469044, 8.378908], [4.369767, 1.469044, 16.756899], [1.468559, 4.369956, 51.534192], [1.468807, 4.369956, 8.377075], [1.468665, 4.369956, 16.755066], [4.36982, 4.370044, 8.378907], [4.369678, 4.370044, 16.756898], [0.001109, 7.2e-05, 2.104693], [0.000967, 7.2e-05, 10.482684], [0.000825, 7.2e-05, 18.860675], [2.91832, 2.919572, 2.084303], [2.918178, 2.919572, 10.462294], [2.918036, 2.919572, 18.840285], [1.45048, 1.450456, 4.189912], [1.450338, 1.450456, 12.567903], [1.450196, 1.450456, 20.945894], [4.388467, 1.450544, 4.188079], [4.388325, 1.450544, 12.56607], [4.388183, 1.450544, 20.944061], [1.450391, 4.388456, 4.189912], [1.450249, 4.388456, 12.567903], [1.450107, 4.388456, 20.945894], [4.388378, 4.388544, 4.188079], [4.388236, 4.388544, 12.56607], [4.388094, 4.388544, 20.944061], [5.837749, 5.838928, 6.273298], [5.837607, 5.838928, 14.651289], [2.920538, 2.919428, 6.293689], [2.920396, 2.919428, 14.67168], [2.920254, 2.919428, 23.049671], [0.0, 0.0, -0.0], [5.838858, 0.0, 8.377991], [5.838716, 0.0, 16.755982], [2.919358, 2.9195, 8.377991], [2.919216, 2.9195, 16.755982], [5.838929, 0.0, 4.188996], [5.838787, 0.0, 12.566987], [5.838645, 0.0, 20.944978], [2.919429, 2.9195, 4.188996], [2.919287, 2.9195, 12.566987], [2.919145, 2.9195, 20.944978], [2.919448, 5.838954, 2.094491], [2.919306, 5.838954, 10.472482], [2.919164, 5.838954, 18.850473], [5.838981, 2.919454, 2.094505], [5.838839, 2.919454, 10.472496], [5.838697, 2.919454, 18.850487], [2.91941, 4.6e-05, 6.283501], [2.919268, 4.6e-05, 14.661492], [5.838877, 2.919546, 6.283486], [5.838735, 2.919546, 14.661477], [5.838593, 2.919546, 23.039468], [1.151469, 1.76835, 24.590408], [1.151469, 1.76835, 33.358295], [1.151469, 1.76835, 42.126182], [4.070968, 1.15115, 25.872486], [4.070968, 1.15115, 34.640373], [4.070968, 1.15115, 43.40826], [4.071359, 1.15115, 0.641039], [1.76725, 4.68785, 24.590408], [1.76725, 4.68785, 33.358295], [1.76725, 4.68785, 42.126182], [4.68675, 4.07065, 25.872486], [4.68675, 4.07065, 34.640373], [4.68675, 4.07065, 43.40826], [4.687141, 4.07065, 0.641039], [0.734947, 0.306422, 27.423419], [0.734947, 0.306422, 36.191306], [0.734947, 0.306422, 44.959193], [2.183773, 3.225922, 27.423419], [2.183772, 3.225922, 36.191306], [2.183773, 3.225922, 44.959193], [1.151469, 1.76835, 30.25643], [1.151469, 1.76835, 39.024317], [1.151469, 1.76835, 47.792204], [4.070968, 1.15115, 28.974351], [4.070968, 1.15115, 37.742238], [4.070968, 1.15115, 46.510125], [1.76725, 4.68785, 30.25643], [1.76725, 4.68785, 39.024317], [1.76725, 4.68785, 47.792204], [4.68675, 4.07065, 28.974351], [4.68675, 4.07065, 37.742238], [4.68675, 4.07065, 46.510125], [5.103273, 5.532578, 23.039475], [5.103272, 5.532578, 31.807362], [5.103272, 5.532578, 40.575249], [5.103272, 5.532578, 49.343136], [3.654447, 2.613078, 31.807362], [3.654447, 2.613078, 40.575249], [3.654447, 2.613078, 49.343136], [5.83861, 0.0, 25.231447], [5.83861, 0.0, 33.999334], [5.83861, 0.0, 42.767221], [2.91911, 2.9195, 25.231447], [2.91911, 2.9195, 33.999334], [2.91911, 2.9195, 42.767221], [2.9195, 2.9195, 0.0], [5.83861, 0.0, 29.61539], [5.83861, 0.0, 38.383277], [5.83861, 0.0, 47.151164], [2.91911, 2.9195, 29.61539], [2.91911, 2.9195, 38.383277], [2.91911, 2.9195, 47.151164], [3.029456, 5.571236, 27.423419], [3.029456, 5.571236, 36.191306], [3.029456, 5.571236, 44.959193], [5.728264, 2.651736, 27.423419], [5.728264, 2.651736, 36.191306], [5.728264, 2.651736, 44.959193], [2.808764, 0.267764, 23.039475], [2.808764, 0.267764, 31.807362], [2.808763, 0.267764, 40.575249], [2.808763, 0.267764, 49.343136], [0.109956, 3.187264, 31.807362], [0.109956, 3.187264, 40.575249], [0.109956, 3.187264, 49.343136]]}, "structure_after_relaxing_A": {"symbols": ["O", "O", "O", "O", "O", "O", "O", "O", "O", "O", "O", "O", "O", "O", "O", "O", "O", "O", "O", "O", "O", "O", "O", "O", "O", "O", "O", "O", "O", "O", "O", "O", "O", "Zr", "Zr", "Zr", "Sn", "Sn", "Sn", "Sn", "Sn", "Zr", "Zr", "Zr", "Ba", "Ba", "Ba", "Ba", "Ba", "Ba", "Ba", "Ba", "Ba", "Ba", "Ba", "O", "O", "O", "O", "O", "O", "O", "O", "O", "O", "O", "O", "O", "O", "O", "O", "O", "O", "O", "O", "O", "O", "O", "O", "O", "O", "O", "O", "O", "O", "O", "O", "O", "O", "O", "O", "O", "O", "O", "Y", "Y", "Y", "Y", "Y", "Y", "Y", "Y", "Y", "Y", "Y", "Y", "Y", "La", "La", "La", "La", "La", "La", "La", "La", "La", "La", "La", "La", "La"], "cell": [[5.839, 0.0, 0.0], [0.0, 5.839, 0.0], [-0.00039, 0.0, 51.535108]], "positions": [[1.133708, 1.660847, 50.990361], [1.468896, 1.468956, 8.377075], [1.450102, 1.477486, 16.73701], [4.369909, 1.469044, 8.378908], [4.357799, 1.469272, 16.808683], [1.666674, 4.696772, 50.966981], [1.468807, 4.369956, 8.377075], [1.46272, 4.37933, 16.698674], [4.36982, 4.370044, 8.378907], [4.365535, 4.368073, 16.7843], [0.151673, 0.01976, 2.045619], [0.000967, 7.2e-05, 10.482684], [0.097594, -0.053252, 18.872483], [2.772149, 2.935508, 2.127797], [2.918178, 2.919572, 10.462294], [2.791753, 2.960486, 18.835216], [1.486362, 1.400542, 4.257746], [1.450338, 1.450456, 12.567903], [1.477442, 1.409386, 21.07092], [4.415131, 1.454305, 4.135204], [4.388325, 1.450544, 12.56607], [4.397725, 1.491426, 20.723314], [1.416345, 4.346955, 4.258223], [1.450249, 4.388456, 12.567903], [1.457515, 4.430879, 21.160626], [4.376253, 4.400315, 4.134166], [4.388236, 4.388544, 12.56607], [4.309855, 4.452852, 20.895117], [5.800978, 5.835253, 6.272758], [5.837607, 5.838928, 14.651289], [2.951435, 2.916923, 6.306691], [2.920396, 2.919428, 14.67168], [3.133995, 2.620864, 22.987107], [-0.089774, 0.004878, -0.112431], [5.838858, 0.0, 8.377991], [5.842711, -0.002704, 16.754594], [2.919358, 2.9195, 8.377991], [2.902446, 2.925211, 16.755113], [5.850315, -0.012287, 4.175192], [5.838787, 0.0, 12.566987], [5.810762, 0.020688, 20.958482], [2.909227, 2.907086, 4.189071], [2.919287, 2.9195, 12.566987], [2.921741, 2.937886, 20.952211], [2.913849, 5.81108, 2.158759], [2.919306, 5.838954, 10.472482], [2.91043, 5.852205, 18.836622], [5.844867, 2.88554, 2.153497], [5.838839, 2.919454, 10.472496], [5.81849, 2.925945, 18.828895], [2.922858, -0.007423, 6.292813], [2.919268, 4.6e-05, 14.661492], [5.83814, 2.913642, 6.29187], [5.838735, 2.919546, 14.661477], [5.84337, 2.992941, 23.05515], [0.937499, 1.978005, 25.099633], [1.151469, 1.76835, 33.358295], [1.154408, 1.770213, 42.123874], [4.003593, 1.084153, 25.609992], [4.070968, 1.15115, 34.640373], [4.087745, 1.175781, 43.415987], [4.008512, 0.997768, 0.071924], [1.956256, 4.864132, 24.585387], [1.76725, 4.68785, 33.358295], [1.761867, 4.690117, 42.121746], [4.669366, 4.095484, 25.819958], [4.68675, 4.07065, 34.640373], [4.667211, 4.096819, 43.421142], [4.85947, 4.001712, 0.071219], [0.743847, 0.25176, 27.434208], [0.734947, 0.306422, 36.191306], [0.751343, 0.322161, 44.953886], [2.218001, 3.270964, 27.441379], [2.183772, 3.225922, 36.191306], [2.163759, 3.242006, 44.942504], [1.198912, 1.753908, 30.259923], [1.151469, 1.76835, 39.024317], [1.164615, 1.753387, 47.830501], [4.125039, 1.201988, 28.878084], [4.070968, 1.15115, 37.742238], [4.087059, 1.162742, 46.498982], [1.753143, 4.666625, 30.289299], [1.76725, 4.68785, 39.024317], [1.764549, 4.684002, 47.818688], [4.679271, 4.115859, 28.925682], [4.68675, 4.07065, 37.742238], [4.682322, 4.081299, 46.521921], [5.410966, 5.904346, 22.991235], [5.100519, 5.535478, 31.803574], [5.103272, 5.532578, 40.575249], [5.202496, 5.616682, 49.345534], [3.675537, 2.611404, 31.80497], [3.654447, 2.613078, 40.575249], [3.598858, 2.661791, 49.25999], [5.931621, -0.009846, 25.272863], [5.83861, 0.0, 33.999334], [5.842673, 0.006681, 42.763466], [2.856096, 2.921058, 25.283218], [2.91911, 2.9195, 33.999334], [2.913839, 2.926652, 42.761696], [2.968591, 2.952115, -0.107657], [5.851654, 0.007643, 29.602769], [5.83861, 0.0, 38.383277], [5.869926, 0.005608, 47.129984], [2.955779, 2.938387, 29.610138], [2.91911, 2.9195, 38.383277], [2.886548, 2.922846, 47.120804], [3.085499, 5.590369, 27.355762], [3.029456, 5.571236, 36.191306], [3.046503, 5.580257, 44.953618], [5.78072, 2.661586, 27.360437], [5.728264, 2.651736, 36.191306], [5.707789, 2.660072, 44.954711], [2.99501, 0.157615, 22.975856], [2.805583, 0.270563, 31.808728], [2.808763, 0.267764, 40.575249], [2.826509, 0.275948, 49.371398], [0.134785, 3.19268, 31.793666], [0.109956, 3.187264, 40.575249], [0.060233, 3.176997, 49.370026]]}}, "run_times": ["r²SCAN relaxation of a strained layer in the DFT code, 4 runs (20 atoms): 23 to 140 s each on 16 vCPUs (AMD EPYC, Intel Xeon).", "r²SCAN bands and permittivity of a strained layer in the DFT code, 2 runs (20 atoms): 114 to 191 s each on 16 vCPUs (Intel Xeon).", "r²SCAN, HSE06, dielectric-dependent hybrid and spin–orbit levels of a strained layer in the DFT code, 2 runs (20 atoms): 168 to 181 s each on 16 vCPUs (AMD EPYC).", "r²SCAN relaxation of the superlattice (120 atoms): 356 s on 16 vCPUs (Intel Xeon)."]}